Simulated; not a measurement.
{"formula": "SrAu2F8", "space_group": "I422", "property": "Mössbauer parameters", "of": {"nucleus": "197Au"}, "method": {"name": "r²SCAN", "program": "dft", "known_error": "Those of linear gold(I) were 11 to 38% too small, and those of square-planar gold(III) up to 1.9 mm/s off, most of all where the measured one is near zero."}, "notes": ["Spin–orbit coupling is left out, which can move the gradients at and beside Au. In our tests it moved some heavy elements' by next to nothing, and Bi's in Bi₂Se₃ by over half.", "The remaining notes are on the crystal's structure and ground state.", "In our tests on compounds of Rh, Ir, Pd, Pt or Au with oxygen or a halogen, the gap in r²SCAN was typically 30 to 50% narrower than HSE06's, which may itself be too wide."], "caution": "The crystal's structure or ground state is in some doubt; see the notes after the results.", "values": {"sites": {"Au": {"isomer_shift_mm_per_s": null, "quadrupole_splitting_mm_per_s": -2.4, "Vzz_1e21_V_per_m2": -22.7, "asymmetry": 0.03, "Vzz_axis": "at right angles to c"}}}, "structure": {"cell": {"a": 5.729, "c": 11.086}, "sites": [["Sr", "2a", 0, 0, 0], ["Au", "4d", 0, 0.5, 0.25], ["F", "16k", 0.164, 0.3244, 0.8726]], "relaxed_in": "r²SCAN", "starting_structure": "a calculated one, made by putting other elements into a structure from the Materials Project or the Crystallography Open Database and relaxing it with the learned potential PET-OMat"}, "ground_state": {"method": "r²SCAN", "program": "dft", "energy_above_hull_meV_per_atom": 7, "magnetic_order": "none"}, "notes_on_the_results": {"notes": ["The parameters are for atoms at rest. Velocities are for the γ ray of 77.3 keV. The splitting has the sign of eQVzz, for the ground level's tabulated quadrupole moment Q of +547 mb (Stone, IAEA, INDC(NDS)-0833, 2021).", "At Au the isomer shift comes out as −0.72 mm/s.", "By Löwdin's projections in the DFT code, Au's d orbitals hold 8.82 electrons, and dxy + dx²−y² − (dxz + dyz)/2 − dz² is −0.92, with z along the axis of Vzz. These counts move charge from anions to cations, so they compare only between sites with like neighbours, and to about 0.03 electron. A positive imbalance makes Vzz more positive, but uneven p orbitals, which aren't counted, often outweigh it.", "The isomer shift is against a source in Pt, from the density at the nucleus by a straight line that is fitted to the measured shifts of 12 sites. It misses those by nearly a fifth of their range, so the shift isn't given as a value.", "The remaining notes are on the crystal's structure and ground state.", "The crystal lies 7 meV per atom above another structure of this formula, one built by analogy with a form of BaAu₂F₈, in space group I-4."]}, "run_times": {"this_property": ["r²SCAN single point with electric field gradients (11 atoms, 200 k-points): 22 s on 4 vCPUs (Intel Xeon).", "r²SCAN single point (11 atoms, 200 k-points): 14 s on 4 vCPUs (AMD EPYC).", "Together these used 2.4 vCPU-minutes."]}}